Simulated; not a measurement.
{"formula": "Ni3Cu", "space_group": "R-3m", "property": "phonon-limited electrical resistivity", "method": {"name": "Harmonic phonons and their coupling to each spin's electrons by linear response in PBEsol, without spin–orbit coupling, and then the Boltzmann equation with the spins held in the ground state's order, whose result our own script scales to the converged plasma energies", "program": "dft", "known_error": "It leaves out magnons and disorder of the spins, and in our tests it gave 0.24 to 0.79 times the measured resistivities of seven magnets that are ordered at 300 K, and Fe's current a polarisation of 21%, against 77% measured in a film (arXiv:2412.20531)."}, "notes": ["Its metals are perfectly ordered here, and a real alloy of them may not be. The resistivity is the ordered model's. Scattering by disorder is left out, and can far outweigh the phonons', so the disordered alloy's may be many times higher.", "The mesh of phonons stands for a supercell 13 Å wide.", "The resistivity that is given without an axis is the inverse of the conductivity's mean over directions, any mean free path is a mean too, and each plasma energy a root mean square.", "The current is shared between the spins by Ziman's formula, as if only phonons scattered, and no collision flipped a spin.", "Magnons and disorder of the spins are left out. They add to the resistivity and mix the two spins' currents, the more so the nearer the ordering temperature is, which isn't calculated here.", "A magnet's phonons are interpolated plainly, with no correction from the mesh for the Fermi surface, which can put λ a fifth or more off.", "These numbers are for spins that are held in order, which can itself make directions differ. If the real crystal orders only below 300 K, or not at all, then at 300 K its current isn't polarised, and any disordered moments may scatter more than the phonons do.", "It's in PBEsol since we don't run r²SCAN's linear response on magnets.", "The remaining notes are on the crystal's structure and ground state.", "r²SCAN can give a metal moments that are too large, or that the real one lacks, and can choose the wrong order."], "caution": "Some of these results are doubtful; see the notes after them.", "values": {"resistivity_300K_microohm_cm": 2.3, "resistivity_by_axis_300K_microohm_cm": {"a": 2.2, "c": 2.5}, "current_weighted_mean_free_path_300K_nm": 56, "currents_spin_polarisation_towards_the_majority_percent": 80, "largest_size_of_that_polarisation_along_any_direction_percent": 83, "carriers_by_spin": {"majority": {"plasma_energy_eV": 4.9, "states_at_fermi_level_per_eV_per_atom": 0.19, "electron_phonon_coupling_lambda": 0.06, "transport_electron_phonon_coupling": 0.059}, "minority": {"plasma_energy_eV": 3.6, "states_at_fermi_level_per_eV_per_atom": 1.18, "electron_phonon_coupling_lambda": 0.25, "transport_electron_phonon_coupling": 0.29}}}, "structure": {"cell": {"a": 2.472, "c": 24.301}, "sites": [["Ni", "3a", 0, 0, 0], ["Ni", "6c", 0, 0, 0.2516], ["Cu", "3b", 0, 0, 0.5]], "relaxed_in": "r²SCAN", "starting_structure": "a calculated one from the Alexandria database"}, "ground_state": {"method": "r²SCAN", "program": "dft", "energy_above_hull_meV_per_atom": 26, "magnetic_order": "ferromagnetic", "kind_of_order_is_decided_in_this_method": false}, "notes_on_the_results": {"notes": ["The values aren't for the structure given, but for the one to which it relaxes again in PBEsol, where its volume is 1.3% smaller. The moments within its atoms' spheres are 25% below the ground state's, and its net moment is 1.57 μB per formula unit, against the ground state's 2.03.", "Any mean free path isn't scaled to the converged plasma energies, and its convergence wasn't checked. With an eighth of the points on the mesh for the Fermi surface, the resistivity differs by up to 3%. For any spin that carries much of the current, the full mesh's density of states is within 3% of the converged one. The phonons' own mesh wasn't refined. The phonons were calculated directly at none of the wavevectors that would double the primitive cell, so an instability there could be missed.", "The remaining notes are on the crystal's structure and ground state.", "The magnetic order is undecided, since the lowest states are too close to rank with confidence."]}, "run_times": {"this_property": ["PBEsol single point (4 atoms, 256 k-points, spin-polarised): 5 s on 4 vCPUs (AMD EPYC).", "PBEsol relaxation (4 atoms, 1,024 k-points, spin-polarised, 6 steps): 12 s on 4 vCPUs (AMD EPYC).", "PBEsol relaxation (4 atoms, 5,488 k-points, spin-polarised, 6 steps): 19 s on 16 vCPUs (AMD EPYC).", "PBEsol DFPT electron–phonon coupling with its ground state and Boltzmann resistivity (4 atoms, 1,323 k-points, 49-point q-mesh, 25,088-point fine k- and q-mesh, spin-polarised): 1.7 h on 60 vCPUs (Intel Xeon).", "Together these used 101 vCPU-hours."]}}